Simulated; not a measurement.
{"formula": "C14H18N4O12Zn", "space_group": "P-1", "property": "refractive index and optical absorption", "method": {"name": "r²SCAN+rVV10 by independent particles, moved to HSE06's gap, without excitons, local fields, phonons or spin–orbit coupling", "program": "dft", "known_error": "In our tests on three crystals of molecules or rare-gas atoms the refractive index was 6 to 9% too high, partly because their relaxed cells are denser than the measured ones."}, "notes": ["Local fields, which are strong in a molecule or a molecular ion, would lower the index most along its bonds, and can halve the birefringence, though they hardly changed a carbonate's.", "The onsets rest on HSE06's gap, which is too narrow in such crystals, and leave out excitons, which lower a real edge and so take back much of that error, or reverse it. In our two tests, that gap lay 0.3 and 0.4 eV above the measured edge of absorption.", "Coordinates of k are in the reciprocal axes of the conventional cell.", "The remaining notes are on the crystal's structure and ground state.", "In a crystal of molecules, the gap in r²SCAN+rVV10 was typically 35 to 45% narrower than by G₀W₀ in our tests."], "values": {"refractive_index_at_long_wavelengths": 1.69, "electronic_permittivity": 2.86, "refractive_index_at_589_nm": 1.72, "refractive_index_at_589_nm_by_polarisation": {"at 15° from c": 1.48, "at 28° from b": 1.82, "at 43° from a": 1.84}, "birefringence_at_long_wavelengths": 0.324, "birefringence_at_589_nm": 0.352, "abbe_number": 32, "onset_of_direct_absorption_at_1_per_μm_eV": 4.44, "onset_above_band_gap_eV": 0.61, "onset_of_direct_absorption_at_10_per_μm_eV": 5.21, "direct_absorption_at_589_nm_per_μm": 0, "efficiency_of_an_ideal_solar_cell_0.5_μm_thick_by_direct_absorption_percent": 0.0}, "structure": {"cell": {"a": 6.371, "b": 8.168, "c": 9.183, "alpha": 102.51, "beta": 107.51, "gamma": 95.91}, "sites": [["N", "2i", 0.06, 0.2591, 0.1124], ["N", "2i", 0.2565, 0.3486, 0.2059], ["H", "2i", 0.1031, 0.7305, 0.2977], ["H", "2i", 0.1421, 0.9556, 0.7564], ["H", "2i", 0.144, 0.1859, 0.4955], ["H", "2i", 0.2473, 0.139, 0.8567], ["H", "2i", 0.272, 0.4489, 0.8818], ["H", "2i", 0.2739, 0.0061, 0.5309], ["H", "2i", 0.2873, 0.089, 0.3686], ["H", "2i", 0.3341, 0.6996, 0.6714], ["H", "2i", 0.4529, 0.8841, 0.7686], ["Zn", "1a", 0, 0, 0], ["C", "2i", 0.0849, 0.5958, 0.2439], ["C", "2i", 0.1195, 0.5009, 0.8536], ["C", "2i", 0.1238, 0.6716, 0.92], ["C", "2i", 0.2699, 0.514, 0.2682], ["C", "2i", 0.2824, 0.1204, 0.4887], ["C", "2i", 0.3352, 0.7901, 0.0352], ["C", "2i", 0.4982, 0.3941, 0.6323], ["O", "2i", 0.1015, 0.0588, 0.8105], ["O", "2i", 0.3097, 0.8167, 0.6959], ["O", "2i", 0.3165, 0.9416, 0.0918], ["O", "2i", 0.3386, 0.4652, 0.5977], ["O", "2i", 0.492, 0.2724, 0.9339], ["O", "2i", 0.4929, 0.2285, 0.5896]], "relaxed_in": "r²SCAN+rVV10", "starting_structure": "a measured one from the Crystallography Open Database"}, "ground_state": {"method": "r²SCAN+rVV10", "program": "dft", "energy_above_hull_meV_per_atom": 227, "magnetic_order": "none"}, "notes_on_the_results": {"notes": ["Every transition is moved up by 1.35 eV, which makes the least direct gap 3.94 eV, as in HSE06. The band gap in HSE06 is 3.83 eV, and without phonons nothing is absorbed between the two.", "The transition across r²SCAN+rVV10's least direct gap, at a point near k = (0.29, 0.2, −0.32), is forbidden or nearly so: its Kane energy 2|p|²/m is under 0.01 eV. The first transition at that point whose mean Kane energy is 1 eV or more lies 1.71 eV higher.", "Direct absorption that is under 1 per μm, but can still matter in a thick piece, begins at the least direct gap of 3.94 eV.", "Some polarisation reaches 1 per μm at 4.38 eV, and at 4.90 eV all of them do, a spread of 0.52 eV. The first polarisation lies at 21° from c and the last at 41° from b, 55° apart.", "Up to 11 eV, the mean ε₂, smoothed by 0.1 eV, has peaks of 2.8 at 5.8 eV, 4.0 at 6.6 eV, 0.88 at 8.0 eV and 1.4 at 9.6 eV.", "The remaining notes are on the crystal's structure and ground state.", "Its volume ends 7% smaller and its cell's c ends 6% shorter than in the measured structure from which it began. The calculation leaves out thermal and zero-point expansion."]}, "run_times": {"this_property": ["HSE06 single point with band energies (49 atoms, 36 k-points, bands at 7 k-points): 23 s on 32 vCPUs (AMD EPYC).", "r²SCAN+rVV10 single point with independent-particle optics (49 atoms, 45 k-points, 201 bands, k·p interpolation between the k-points): 50 s on 16 vCPUs (AMD EPYC).", "r²SCAN+rVV10 single point with independent-particle optics (49 atoms, 45 k-points, 1 k-point for the optics, 67 empty bands): 29 s on 16 vCPUs (AMD EPYC).", "Together these used 33 vCPU-minutes."]}}